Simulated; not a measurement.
{"material": "amorphous Sb₄₀S₅₀Te₁₀", "nominal_atomic_percent": {"S": 50.0, "Sb": 40.0, "Te": 10.0}, "how_its_cells_were_made": "A learned potential (a NEP) cooled 6 melts of about 100 atoms (starting temperature 1200 K) at 0.7 K/ps, under 0.3 GPa, and another, PET-MAD, annealed them. VASP, in r²SCAN+rVV10 without spin, then relaxed each glass's atoms and volume at 0 K. The melts were cooled under a load, which was chosen to bring six trial glasses near their measured densities. So fast a quench leaves more disorder than a real glass has, and the composition may really crystallise or unmix.", "cell": "Number 3 of 6. One cell's values scatter about the glass's.", "atoms_in_the_cell": {"S": 50, "Sb": 40, "Te": 10}, "structure": {"method": "A learned potential's quench, last relaxed in r²SCAN+rVV10 by our DFT code.", "cubic_cell_side_angstrom": 14.258, "positions_angstrom": {"S": [[11.73, 3.26, 8.51], [2.18, 0.75, 6.19], [9.68, 4.49, 13.18], [11.72, 7.09, 13.29], [9.78, 0.56, 8.05], [5.99, 4.09, 12.24], [10.18, 11.81, 5.98], [3.47, 8.33, 4.73], [9.09, 13.35, 0.99], [2.65, 9.37, 10.82], [4.9, 13.77, 8.14], [3.86, 14.0, 2.8], [7.64, 7.57, 9.11], [0.02, 9.98, 2.17], [14.21, 9.04, 5.64], [2.7, 11.09, 7.02], [9.21, 0.56, 4.34], [0.93, 1.45, 1.84], [6.09, 7.7, 2.54], [12.17, 7.57, 2.48], [12.12, 2.75, 11.94], [13.12, 4.35, 0.84], [4.72, 7.29, 12.81], [10.42, 9.41, 11.13], [5.97, 12.97, 0.23], [3.21, 4.4, 5.83], [14.12, 11.7, 10.2], [13.01, 12.95, 0.63], [13.81, 4.28, 5.88], [1.5, 6.7, 7.6], [13.42, 13.87, 7.4], [11.14, 10.3, 0.32], [7.32, 9.24, 13.95], [7.54, 2.29, 0.79], [4.66, 5.83, 9.38], [9.65, 3.77, 5.7], [7.7, 3.71, 8.8], [10.66, 5.87, 10.12], [7.32, 10.9, 10.34], [13.89, 12.63, 4.34], [1.67, 3.79, 13.19], [4.24, 2.16, 10.36], [6.66, 12.21, 4.17], [3.52, 12.77, 11.29], [6.72, 10.44, 6.98], [3.94, 1.73, 14.05], [9.04, 5.74, 2.81], [0.78, 0.6, 12.0], [11.62, 1.44, 2.48], [13.54, 7.89, 10.25]], "Sb": [[11.14, 5.56, 4.09], [11.14, 1.97, 6.5], [8.59, 9.81, 8.53], [8.13, 13.26, 5.93], [9.59, 7.02, 12.0], [10.0, 8.23, 1.35], [14.17, 0.63, 5.24], [6.34, 14.13, 2.61], [1.36, 5.95, 5.29], [5.65, 1.66, 12.35], [13.4, 1.58, 10.17], [13.83, 5.08, 12.78], [12.85, 9.09, 12.38], [7.48, 3.85, 3.8], [3.5, 2.71, 4.04], [5.21, 10.66, 9.0], [3.69, 7.59, 2.34], [9.54, 11.09, 12.87], [1.92, 10.26, 4.76], [11.24, 12.82, 8.0], [5.09, 9.71, 12.91], [3.85, 13.11, 6.02], [6.58, 10.07, 1.97], [5.42, 4.02, 7.86], [3.63, 13.63, 0.37], [1.23, 3.88, 1.32], [7.37, 4.6, 14.18], [8.89, 5.54, 7.57], [0.61, 12.33, 2.1], [13.61, 5.35, 8.1], [13.13, 1.19, 0.49], [5.35, 7.8, 8.08], [10.73, 13.42, 2.87], [1.18, 12.45, 12.15], [2.57, 7.03, 11.63], [0.75, 9.55, 9.2], [12.43, 9.58, 4.02], [10.05, 3.5, 10.75], [9.58, 1.24, 14.1], [2.97, 0.21, 9.58]], "Te": [[1.04, 3.63, 9.63], [10.99, 7.59, 6.06], [9.02, 9.87, 3.38], [3.42, 10.14, 0.92], [0.83, 7.52, 13.88], [5.79, 1.66, 5.28], [8.62, 0.21, 11.64], [5.03, 4.46, 2.32], [11.12, 13.24, 11.65], [6.58, 5.81, 5.78]]}}, "density": {"method": "The volume that VASP's r²SCAN+rVV10 gave after the learned potential's quench.", "known_error": "It was about 4% under the measured density in 32 chalcogenide glasses and films.", "g_per_cm3": 4.44}, "thermal_conductivity": {"method": "Calculated by the harmonic theory of Allen and Feldman, in r²SCAN+rVV10 without spin, by our plane-wave PAW DFT code. That relaxed the cell's atoms again at its volume, to 0.003 eV/Å, and found its force constants by perturbation theory, at 300 eV and Γ. They were interpolated to 4×4×4 wavevectors, with the long-ranged forces of the Born charges. A mode's diffusivity sums its couplings to the others by the heat flux, and we gave that sum's delta function a Gaussian's standard deviation of 0.43 meV, which is four spacings of the lower half of the modes. The modes have Bose–Einstein statistics, and the structure is frozen at every temperature. Anharmonicity, the long free paths of sound waves, any electrons' heat and a film's interfaces are left out.", "known_error": "It usually reads low, and it failed its check on changes. For about 35 chalcogenide glasses and films at room temperature, it gave a median of about 0.75 of the measured value, and 0.6 to 1.15 for eight in ten. Most bulk selenides read about 0.7, as did Ge₂Sb₂Te₅, the best-measured film, while one laboratory's films and two Te-rich glasses mostly read high. It followed the changes among bulk Ge–Ga–Se glasses, but among like tellurides it did worse than assuming none. Other temperatures are unchecked, and many such glasses soften or crystallise below 600 K.", "at_300_k_w_per_m_k": 0.193, "along_x_y_and_z_at_300_k_w_per_m_k": [0.202, 0.196, 0.182], "by_temperature_w_per_m_k": {"100 K": 0.158, "150 K": 0.176, "200 K": 0.185, "250 K": 0.19, "300 K": 0.193, "400 K": 0.197, "500 K": 0.198, "600 K": 0.199}}, "dielectric_response": {"method": "Perturbation theory in r²SCAN+rVV10 by our DFT code, on one shifted k-point, with the ions' part from the harmonic modes at Γ. One soft mode can dominate that part in a cell.", "known_error": "These weren't checked against measurements, and defect levels in a quenched cell's gap can inflate them. In 99 chalcogenide cells the electronic constant was a median 6% above that of a method in VASP, and the static one 9%.", "electronic_dielectric_constant": 9.58, "static_dielectric_constant": 28.7, "mean_born_charges_e": {"S": -2.31, "Sb": 3.31, "Te": -1.71}}, "run_times": ["r²SCAN+rVV10 relaxation, perturbation theory with a field and Allen–Feldman sums in our DFT code (100 atoms): 685 s on 16 vCPUs (AMD EPYC)."]}